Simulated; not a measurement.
{"series": "On ZnF₂(110) with one added ZnF₂ unit, HL hands one L to one Zn atom, and leaves with one of the surface's halogen atoms", "what_changes": "the ligand L", "about": "These values are gathered from the members' own records, and the series may have further members that aren't given here. A pair of members is compared in the methods that have both. The methods disagree on it if two put it in opposite orders, each by more than any stated margin, and it's otherwise too close to tell if one is within that margin. Signs are counted likewise. A percentage is null where the mean size is within the margin. Agreement between methods doesn't show that they're right.", "quantities": [{"quantity": "the barrier from the lowest earlier minimum on the surface to the saddle, in eV", "methods_and_checks": ["A model of a step in thermal atomic layer etching. Materials and reagents are varied systematically, so this pair needn't be a known or workable etch. A star marks what is bound to the surface. Each gas is the one written molecule, though some would condense or form dimers, as those of Al and Ga do strongly. Plane-wave PAW DFT on slabs in the DFT code, with no zero-point terms. A learned potential proposed the structures, r²SCAN+rVV10 converged them, and any other method is a single point on those. This sort missed our check against the temperatures at which chlorosilanes begin to exchange Cl for F on fluoride powders, which tests only an order. Over 14 cases, the path's highest point over the free reagent in r²SCAN+rVV10 put 16 of 22 like pairs (73%) in the measured order, where the mark was 75% and chance gives 50%. No other reagent or sort of surface was tested. Si(CH₃)₄, which doesn't react, lay above SiCl₄ on 5 of the 5 fluorides that have both values, where the mark was 5 of 6. No single step's measured barrier was found. RPBE has no dispersion term, so can put a state that dispersion binds, as it does a large adsorbed molecule, far too high. The methods' agreement is therefore also counted without it. A search with twice the effort and another seed led DFT to a highest saddle or a product over 0.1 eV lower in 8 of 28 repeated cases (by up to 1.19 eV), and to another sort of outcome in 3. On bare oxides alone, it found a lower one in 4 of 7. "], "members": [{"member": "Cl", "note": "F* + HCl → Cl* + HF. H goes to a bridging F of the same Zn atom. In r²SCAN+rVV10 this path's own products lie 0.7 eV above the saddle. Its own record lists a doubt.", "r²SCAN+rVV10": 0.03, "HSE06-D3(BJ)": 0.02, "rev-vdW-DF2": 0.02, "RPBE": 0.02, "ωB97M-V": 0.1}, {"member": "acac", "note": "F* + Hacac → acac* + HF. acac is acetylacetonate. H goes to a bridging F of the same Zn atom. In r²SCAN+rVV10 this path's own products lie 0.2 eV above the saddle. No path was converged up to one of its minima, so a higher saddle may lie there. Its own record lists a doubt.", "r²SCAN+rVV10": 0.7, "HSE06-D3(BJ)": 0.58, "rev-vdW-DF2": 0.55, "RPBE": 0.07, "ωB97M-V": 0.67}, {"member": "hfac", "note": "F* + Hhfac → hfac* + HF. hfac is hexafluoroacetylacetonate. H goes to a bridging F of the same Zn atom.", "r²SCAN+rVV10": 0.68, "HSE06-D3(BJ)": 0.56, "rev-vdW-DF2": 0.54, "RPBE": 0.06, "ωB97M-V": 0.66}], "agreement": {"margin": 0.03, "all methods but RPBE": {"on_each_member's_sign": {"agree": 2, "disagree": 0, "too_close_to_tell": 1}, "on_each_pair's_order": {"agree": 2, "disagree": 0, "too_close_to_tell": 1}}, "all methods": {"on_each_member's_sign": {"agree": 2, "disagree": 0, "too_close_to_tell": 1}, "on_each_pair's_order": {"agree": 2, "disagree": 0, "too_close_to_tell": 1}}, "HSE06-D3(BJ) against r²SCAN+rVV10": {"on_each_member's_sign": {"agree": 2, "disagree": 0, "too_close_to_tell": 1}, "on_each_pair's_order": {"agree": 2, "disagree": 0, "too_close_to_tell": 1}, "mean_difference": -0.0833, "mean_absolute_difference_as_percent_of_the_mean_size": 17.7, "mean_absolute_difference_in_changes_between_members_as_percent_of_their_mean_size": 16.4}, "rev-vdW-DF2 against r²SCAN+rVV10": {"on_each_member's_sign": {"agree": 2, "disagree": 0, "too_close_to_tell": 1}, "on_each_pair's_order": {"agree": 2, "disagree": 0, "too_close_to_tell": 1}, "mean_difference": -0.1, "mean_absolute_difference_as_percent_of_the_mean_size": 21.3, "mean_absolute_difference_in_changes_between_members_as_percent_of_their_mean_size": 20.9}, "ωB97M-V against r²SCAN+rVV10": {"on_each_member's_sign": {"agree": 2, "disagree": 0, "too_close_to_tell": 1}, "on_each_pair's_order": {"agree": 2, "disagree": 0, "too_close_to_tell": 1}, "mean_difference": 0.00667, "mean_absolute_difference_as_percent_of_the_mean_size": 8.5, "mean_absolute_difference_in_changes_between_members_as_percent_of_their_mean_size": 14.9}, "RPBE against r²SCAN+rVV10": {"on_each_member's_sign": {"agree": 2, "disagree": 0, "too_close_to_tell": 1}, "on_each_pair's_order": {"agree": 2, "disagree": 0, "too_close_to_tell": 1}, "mean_difference": -0.42, "mean_absolute_difference_as_percent_of_the_mean_size": 89.4, "mean_absolute_difference_in_changes_between_members_as_percent_of_their_mean_size": 92.5}}}, {"quantity": "the largest rise on the whole way from the reactants to the products, any desorption included, in eV", "methods_and_checks": ["A model of a step in thermal atomic layer etching. Materials and reagents are varied systematically, so this pair needn't be a known or workable etch. A star marks what is bound to the surface. Each gas is the one written molecule, though some would condense or form dimers, as those of Al and Ga do strongly. Plane-wave PAW DFT on slabs in the DFT code, with no zero-point terms. A learned potential proposed the structures, r²SCAN+rVV10 converged them, and any other method is a single point on those. This sort missed our check against the temperatures at which chlorosilanes begin to exchange Cl for F on fluoride powders, which tests only an order. Over 14 cases, the path's highest point over the free reagent in r²SCAN+rVV10 put 16 of 22 like pairs (73%) in the measured order, where the mark was 75% and chance gives 50%. No other reagent or sort of surface was tested. Si(CH₃)₄, which doesn't react, lay above SiCl₄ on 5 of the 5 fluorides that have both values, where the mark was 5 of 6. No single step's measured barrier was found. RPBE has no dispersion term, so can put a state that dispersion binds, as it does a large adsorbed molecule, far too high. The methods' agreement is therefore also counted without it. A search with twice the effort and another seed led DFT to a highest saddle or a product over 0.1 eV lower in 8 of 28 repeated cases (by up to 1.19 eV), and to another sort of outcome in 3. On bare oxides alone, it found a lower one in 4 of 7. "], "members": [{"member": "Cl", "note": "F* + HCl → Cl* + HF. H goes to a bridging F of the same Zn atom. In r²SCAN+rVV10 this path's own products lie 0.7 eV above the saddle. Its path ends far above the lowest product."}, {"member": "acac", "note": "F* + Hacac → acac* + HF. acac is acetylacetonate. H goes to a bridging F of the same Zn atom. In r²SCAN+rVV10 this path's own products lie 0.2 eV above the saddle. No path was converged up to one of its minima, so a higher saddle may lie there. In r²SCAN+rVV10 it is the leaving molecule's desorption (with any later settling of the surface), after the exchange, from the most strongly bound state that was found, into which no path was calculated. Along the path alone it's 0.87 eV. Its own record lists a doubt.", "r²SCAN+rVV10": 1.16, "HSE06-D3(BJ)": 0.97, "rev-vdW-DF2": 0.97, "RPBE": 0.71, "ωB97M-V": 1.04}, {"member": "hfac", "note": "F* + Hhfac → hfac* + HF. hfac is hexafluoroacetylacetonate. H goes to a bridging F of the same Zn atom. In r²SCAN+rVV10 it is the leaving molecule's desorption (with any later settling of the surface), after the exchange, from the most strongly bound state that a separate search found, into which no path was calculated. Along the path alone it's 0.68 eV.", "r²SCAN+rVV10": 1.16, "HSE06-D3(BJ)": 0.97, "rev-vdW-DF2": 0.97, "RPBE": 0.53, "ωB97M-V": 1.04}], "agreement": {"margin": 0.03, "all methods but RPBE": {"on_each_member's_sign": {"agree": 2, "disagree": 0}, "on_each_pair's_order": {"agree": 0, "disagree": 0, "too_close_to_tell": 1}}, "all methods": {"on_each_member's_sign": {"agree": 2, "disagree": 0}, "on_each_pair's_order": {"agree": 0, "disagree": 0, "too_close_to_tell": 1}}, "HSE06-D3(BJ) against r²SCAN+rVV10": {"on_each_member's_sign": {"agree": 2, "disagree": 0}, "on_each_pair's_order": {"agree": 0, "disagree": 0, "too_close_to_tell": 1}, "mean_difference": -0.19, "mean_absolute_difference_as_percent_of_the_mean_size": 16.4, "mean_absolute_difference_in_changes_between_members_as_percent_of_their_mean_size": null}, "rev-vdW-DF2 against r²SCAN+rVV10": {"on_each_member's_sign": {"agree": 2, "disagree": 0}, "on_each_pair's_order": {"agree": 0, "disagree": 0, "too_close_to_tell": 1}, "mean_difference": -0.19, "mean_absolute_difference_as_percent_of_the_mean_size": 16.4, "mean_absolute_difference_in_changes_between_members_as_percent_of_their_mean_size": null}, "ωB97M-V against r²SCAN+rVV10": {"on_each_member's_sign": {"agree": 2, "disagree": 0}, "on_each_pair's_order": {"agree": 0, "disagree": 0, "too_close_to_tell": 1}, "mean_difference": -0.12, "mean_absolute_difference_as_percent_of_the_mean_size": 10.3, "mean_absolute_difference_in_changes_between_members_as_percent_of_their_mean_size": null}, "RPBE against r²SCAN+rVV10": {"on_each_member's_sign": {"agree": 2, "disagree": 0}, "on_each_pair's_order": {"agree": 0, "disagree": 0, "too_close_to_tell": 1}, "mean_difference": -0.54, "mean_absolute_difference_as_percent_of_the_mean_size": 46.6, "mean_absolute_difference_in_changes_between_members_as_percent_of_their_mean_size": null}}}, {"quantity": "the saddle's energy from the gas, in eV", "methods_and_checks": ["A model of a step in thermal atomic layer etching. Materials and reagents are varied systematically, so this pair needn't be a known or workable etch. A star marks what is bound to the surface. Each gas is the one written molecule, though some would condense or form dimers, as those of Al and Ga do strongly. Plane-wave PAW DFT on slabs in the DFT code, with no zero-point terms. A learned potential proposed the structures, r²SCAN+rVV10 converged them, and any other method is a single point on those. This sort missed our check against the temperatures at which chlorosilanes begin to exchange Cl for F on fluoride powders, which tests only an order. Over 14 cases, the path's highest point over the free reagent in r²SCAN+rVV10 put 16 of 22 like pairs (73%) in the measured order, where the mark was 75% and chance gives 50%. No other reagent or sort of surface was tested. Si(CH₃)₄, which doesn't react, lay above SiCl₄ on 5 of the 5 fluorides that have both values, where the mark was 5 of 6. No single step's measured barrier was found. RPBE has no dispersion term, so can put a state that dispersion binds, as it does a large adsorbed molecule, far too high. The methods' agreement is therefore also counted without it. A search with twice the effort and another seed led DFT to a highest saddle or a product over 0.1 eV lower in 8 of 28 repeated cases (by up to 1.19 eV), and to another sort of outcome in 3. On bare oxides alone, it found a lower one in 4 of 7. "], "members": [{"member": "Cl", "note": "F* + HCl → Cl* + HF. H goes to a bridging F of the same Zn atom. In r²SCAN+rVV10 this path's own products lie 0.7 eV above the saddle. Its own record lists a doubt.", "r²SCAN+rVV10": -0.65, "HSE06-D3(BJ)": -0.59, "rev-vdW-DF2": -0.57, "RPBE": -0.3, "ωB97M-V": -0.5}, {"member": "acac", "note": "F* + Hacac → acac* + HF. acac is acetylacetonate. H goes to a bridging F of the same Zn atom. In r²SCAN+rVV10 this path's own products lie 0.2 eV above the saddle. No path was converged up to one of its minima, so a higher saddle may lie there. Its own record lists a doubt.", "r²SCAN+rVV10": -1.11, "HSE06-D3(BJ)": -1.05, "rev-vdW-DF2": -0.98, "RPBE": -0.36, "ωB97M-V": -1.13}, {"member": "hfac", "note": "F* + Hhfac → hfac* + HF. hfac is hexafluoroacetylacetonate. H goes to a bridging F of the same Zn atom.", "r²SCAN+rVV10": -0.84, "HSE06-D3(BJ)": -0.69, "rev-vdW-DF2": -0.65, "RPBE": -0.01, "ωB97M-V": -0.75}], "agreement": {"margin": 0.03, "all methods but RPBE": {"on_each_member's_sign": {"agree": 3, "disagree": 0}, "on_each_pair's_order": {"agree": 3, "disagree": 0}}, "all methods": {"on_each_member's_sign": {"agree": 2, "disagree": 0, "too_close_to_tell": 1}, "on_each_pair's_order": {"agree": 2, "disagree": 1}}, "HSE06-D3(BJ) against r²SCAN+rVV10": {"on_each_member's_sign": {"agree": 3, "disagree": 0}, "on_each_pair's_order": {"agree": 3, "disagree": 0}, "mean_difference": 0.09, "mean_absolute_difference_as_percent_of_the_mean_size": 10.4, "mean_absolute_difference_in_changes_between_members_as_percent_of_their_mean_size": 19.6}, "rev-vdW-DF2 against r²SCAN+rVV10": {"on_each_member's_sign": {"agree": 3, "disagree": 0}, "on_each_pair's_order": {"agree": 3, "disagree": 0}, "mean_difference": 0.133, "mean_absolute_difference_as_percent_of_the_mean_size": 15.4, "mean_absolute_difference_in_changes_between_members_as_percent_of_their_mean_size": 23.9}, "ωB97M-V against r²SCAN+rVV10": {"on_each_member's_sign": {"agree": 3, "disagree": 0}, "on_each_pair's_order": {"agree": 3, "disagree": 0}, "mean_difference": 0.0733, "mean_absolute_difference_as_percent_of_the_mean_size": 10.0, "mean_absolute_difference_in_changes_between_members_as_percent_of_their_mean_size": 37.0}, "RPBE against r²SCAN+rVV10": {"on_each_member's_sign": {"agree": 2, "disagree": 0, "too_close_to_tell": 1}, "on_each_pair's_order": {"agree": 2, "disagree": 1}, "mean_difference": 0.643, "mean_absolute_difference_as_percent_of_the_mean_size": 74.2, "mean_absolute_difference_in_changes_between_members_as_percent_of_their_mean_size": 104.3}}}, {"quantity": "the adsorption energy, in eV", "methods_and_checks": ["A model of a step in thermal atomic layer etching. Materials and reagents are varied systematically, so this pair needn't be a known or workable etch. A star marks what is bound to the surface. Each gas is the one written molecule, though some would condense or form dimers, as those of Al and Ga do strongly. Plane-wave PAW DFT on slabs in the DFT code, with no zero-point terms. A learned potential proposed the structures, r²SCAN+rVV10 converged them, and any other method is a single point on those. This sort missed our check against the temperatures at which chlorosilanes begin to exchange Cl for F on fluoride powders, which tests only an order. Over 14 cases, the path's highest point over the free reagent in r²SCAN+rVV10 put 16 of 22 like pairs (73%) in the measured order, where the mark was 75% and chance gives 50%. No other reagent or sort of surface was tested. Si(CH₃)₄, which doesn't react, lay above SiCl₄ on 5 of the 5 fluorides that have both values, where the mark was 5 of 6. No single step's measured barrier was found. RPBE has no dispersion term, so can put a state that dispersion binds, as it does a large adsorbed molecule, far too high. The methods' agreement is therefore also counted without it. A search with twice the effort and another seed led DFT to a highest saddle or a product over 0.1 eV lower in 8 of 28 repeated cases (by up to 1.19 eV), and to another sort of outcome in 3. On bare oxides alone, it found a lower one in 4 of 7. "], "members": [{"member": "Cl", "note": "F* + HCl → Cl* + HF. Its own record lists a doubt.", "r²SCAN+rVV10": -0.69, "HSE06-D3(BJ)": -0.61, "rev-vdW-DF2": -0.59, "RPBE": -0.33, "ωB97M-V": -0.6}, {"member": "acac", "note": "F* + Hacac → acac* + HF. acac is acetylacetonate. Its own record lists a doubt.", "r²SCAN+rVV10": -1.81, "HSE06-D3(BJ)": -1.63, "rev-vdW-DF2": -1.53, "RPBE": -0.42, "ωB97M-V": -1.8}, {"member": "hfac", "note": "F* + Hhfac → hfac* + HF. hfac is hexafluoroacetylacetonate.", "r²SCAN+rVV10": -1.52, "HSE06-D3(BJ)": -1.25, "rev-vdW-DF2": -1.19, "RPBE": -0.07, "ωB97M-V": -1.42}], "agreement": {"margin": 0.03, "all methods but RPBE": {"on_each_member's_sign": {"agree": 3, "disagree": 0}, "on_each_pair's_order": {"agree": 3, "disagree": 0}}, "all methods": {"on_each_member's_sign": {"agree": 3, "disagree": 0}, "on_each_pair's_order": {"agree": 2, "disagree": 1}}, "HSE06-D3(BJ) against r²SCAN+rVV10": {"on_each_member's_sign": {"agree": 3, "disagree": 0}, "on_each_pair's_order": {"agree": 3, "disagree": 0}, "mean_difference": 0.177, "mean_absolute_difference_as_percent_of_the_mean_size": 13.2, "mean_absolute_difference_in_changes_between_members_as_percent_of_their_mean_size": 17.0}, "rev-vdW-DF2 against r²SCAN+rVV10": {"on_each_member's_sign": {"agree": 3, "disagree": 0}, "on_each_pair's_order": {"agree": 3, "disagree": 0}, "mean_difference": 0.237, "mean_absolute_difference_as_percent_of_the_mean_size": 17.7, "mean_absolute_difference_in_changes_between_members_as_percent_of_their_mean_size": 20.5}, "ωB97M-V against r²SCAN+rVV10": {"on_each_member's_sign": {"agree": 3, "disagree": 0}, "on_each_pair's_order": {"agree": 3, "disagree": 0}, "mean_difference": 0.0667, "mean_absolute_difference_as_percent_of_the_mean_size": 5.0, "mean_absolute_difference_in_changes_between_members_as_percent_of_their_mean_size": 8.0}, "RPBE against r²SCAN+rVV10": {"on_each_member's_sign": {"agree": 3, "disagree": 0}, "on_each_pair's_order": {"agree": 2, "disagree": 1}, "mean_difference": 1.07, "mean_absolute_difference_as_percent_of_the_mean_size": 79.6, "mean_absolute_difference_in_changes_between_members_as_percent_of_their_mean_size": 97.3}}}, {"quantity": "the reaction energy, in eV", "methods_and_checks": ["A model of a step in thermal atomic layer etching. Materials and reagents are varied systematically, so this pair needn't be a known or workable etch. A star marks what is bound to the surface. Each gas is the one written molecule, though some would condense or form dimers, as those of Al and Ga do strongly. Plane-wave PAW DFT on slabs in the DFT code, with no zero-point terms. A learned potential proposed the structures, r²SCAN+rVV10 converged them, and any other method is a single point on those. This sort missed our check against the temperatures at which chlorosilanes begin to exchange Cl for F on fluoride powders, which tests only an order. Over 14 cases, the path's highest point over the free reagent in r²SCAN+rVV10 put 16 of 22 like pairs (73%) in the measured order, where the mark was 75% and chance gives 50%. No other reagent or sort of surface was tested. Si(CH₃)₄, which doesn't react, lay above SiCl₄ on 5 of the 5 fluorides that have both values, where the mark was 5 of 6. No single step's measured barrier was found. RPBE has no dispersion term, so can put a state that dispersion binds, as it does a large adsorbed molecule, far too high. The methods' agreement is therefore also counted without it. A search with twice the effort and another seed led DFT to a highest saddle or a product over 0.1 eV lower in 8 of 28 repeated cases (by up to 1.19 eV), and to another sort of outcome in 3. On bare oxides alone, it found a lower one in 4 of 7. "], "members": [{"member": "Cl", "note": "F* + HCl → Cl* + HF. The surface after is in the lowest form that was found with the ligand on that atom, and not the path's own. r²SCAN+rVV10 chose that product, and in RPBE the path's own is lower. Its own record lists a doubt.", "r²SCAN+rVV10": -0.41, "rev-vdW-DF2": -0.43, "RPBE": -0.33, "HSE06-D3(BJ)": -0.53, "ωB97M-V": -0.42}, {"member": "acac", "note": "F* + Hacac → acac* + HF. acac is acetylacetonate. Its own record lists a doubt.", "r²SCAN+rVV10": -0.94, "HSE06-D3(BJ)": -0.94, "rev-vdW-DF2": -0.83, "RPBE": -0.22, "ωB97M-V": -0.97}, {"member": "hfac", "note": "F* + Hhfac → hfac* + HF. hfac is hexafluoroacetylacetonate.", "r²SCAN+rVV10": -0.97, "HSE06-D3(BJ)": -0.83, "rev-vdW-DF2": -0.73, "RPBE": 0.0, "ωB97M-V": -0.93}], "agreement": {"margin": 0.03, "all methods but RPBE": {"on_each_member's_sign": {"agree": 3, "disagree": 0}, "on_each_pair's_order": {"agree": 2, "disagree": 0, "too_close_to_tell": 1}}, "all methods": {"on_each_member's_sign": {"agree": 2, "disagree": 0, "too_close_to_tell": 1}, "on_each_pair's_order": {"agree": 0, "disagree": 2, "too_close_to_tell": 1}}, "rev-vdW-DF2 against r²SCAN+rVV10": {"on_each_member's_sign": {"agree": 3, "disagree": 0}, "on_each_pair's_order": {"agree": 2, "disagree": 0, "too_close_to_tell": 1}, "mean_difference": 0.11, "mean_absolute_difference_as_percent_of_the_mean_size": 15.9, "mean_absolute_difference_in_changes_between_members_as_percent_of_their_mean_size": 46.4}, "HSE06-D3(BJ) against r²SCAN+rVV10": {"on_each_member's_sign": {"agree": 3, "disagree": 0}, "on_each_pair's_order": {"agree": 2, "disagree": 0, "too_close_to_tell": 1}, "mean_difference": 0.00667, "mean_absolute_difference_as_percent_of_the_mean_size": 11.2, "mean_absolute_difference_in_changes_between_members_as_percent_of_their_mean_size": 46.4}, "ωB97M-V against r²SCAN+rVV10": {"on_each_member's_sign": {"agree": 3, "disagree": 0}, "on_each_pair's_order": {"agree": 2, "disagree": 0, "too_close_to_tell": 1}, "mean_difference": 0.0, "mean_absolute_difference_as_percent_of_the_mean_size": 3.4, "mean_absolute_difference_in_changes_between_members_as_percent_of_their_mean_size": 12.5}, "RPBE against r²SCAN+rVV10": {"on_each_member's_sign": {"agree": 2, "disagree": 0, "too_close_to_tell": 1}, "on_each_pair's_order": {"agree": 0, "disagree": 2, "too_close_to_tell": 1}, "mean_difference": 0.59, "mean_absolute_difference_as_percent_of_the_mean_size": 76.3, "mean_absolute_difference_in_changes_between_members_as_percent_of_their_mean_size": 158.9}}}]}